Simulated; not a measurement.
{"formula": "Mo2C", "space_group": "Pnnm", "property": "optical response and colour of a metal", "method": {"name": "r²SCAN", "program": "dft", "known_error": "In our tests on 21 metals, its reflectance near 633 nm missed the measured one by 4 percentage points in the median, but by 19 to 28 in copper, TiN and AuAl₂, and in an earlier test by 38 in VN."}, "notes": ["The spectrum is that of independent particles, without local fields or spin–orbit coupling. The free electrons' damping isn't calculated, but taken as 0.1 eV. The transitions between bands are smeared by 0.1 eV, and their lifetimes, which would smooth peaks and dips, are left out.", "A reflectance is a flat surface's at normal incidence, and the colour is that of its mirror reflection in daylight. They and ε are means over polarisations. The film is free-standing and has that mean ε, and the sunlight is AM1.5G. The sphere is far smaller than the wavelength, and a value for a range is a mean over photon energy.", "The lowest plasmon is taken as the first energy at which ε₁ rises through zero with an ε₂ under 2, or under 5 if that zero is sharp. The strongest peak of energy loss can lie far higher. Over 8 eV ε₁ often grazes zero, so the plasmon can be many eV wide, and another zero could have counted. Its energy hasn't been tested against measurement."], "structure": {"cell": {"a": 4.694, "b": 5.247, "c": 3.019}, "sites": [["Mo", "4g", 0.2415, 0.345, 0], ["C", "2a", 0, 0, 0]], "relaxed_in": "r²SCAN", "starting_structure": "a calculated one from the Alexandria database"}, "values": {"unscreened_plasma_energy_of_free_electrons_eV": 6.05, "least_unscreened_plasma_energy_over_polarisations_eV": 5.32, "polarisation_of_plasmon_and_onset": "along a", "lowest_plasmon_eV": 23.37, "interband_onset_eV": null, "reflectance_percent": {"450 nm": 53, "550 nm": 56, "633 nm": 57, "650 nm": 58}, "permittivity_at_633_nm": {"ε1": -1.5, "ε2": 23}, "interband_ε2": {"0.5 eV": 67, "0.75 eV": 40, "1 eV": 36, "1.25 eV": 41, "1.5 eV": 29, "2 eV": 22, "3 eV": 21, "5 eV": 12}, "plasmonic_quality_−ε1/ε2_at_633_nm": 0.07, "colour_CIELAB": {"L*": 79, "a*": 1, "b*": 2, "C*": 2}, "sunlight_absorbed_by_an_opaque_piece_percent": 37, "daylight_through_a_10_nm_film_percent": 19, "width_of_hyperbolic_range_eV": 0.0, "absorption_of_a_small_sphere_in_water_um2_per_um3": {"400 to 700 nm": 12, "700 to 1350 nm": 4.2}, "mean_interband_ε2_from_800_to_2500_nm": 40}, "ground_state": {"method": "r²SCAN", "program": "dft", "energy_above_hull_meV_per_atom": 0, "magnetic_order": "none"}, "notes_on_the_results": {"notes": ["The DFT code found the electrons' ground state again for the spectrum, with its own PAW datasets, at the structure that an earlier build had relaxed. The spectrum's ε₁ includes, at each photon energy, the part from the empty bands above those that are summed, and from the atoms' cores where their datasets allow that.", "The free electrons' plasma energy is 6.05 eV (7.1 along a, 5.3 along b and 5.6 along c). The plasmon is given for light polarised along a, where the crystal conducts best. That polarisation's ε₁ first rises through zero at 1.97 eV, but with an ε₂ of 21 that is too damped to count as a plasmon. The lowest zero that is sharp, or has little loss, is the plasmon at 23.37 eV.", "For light polarised along a, the ε₂ of the transitions between bands is already over 1 at 0.3 eV, the lowest energy that is looked at, so no onset is given. A clear window, in which it stays under 1 just above the plasmon, is looked for only where the plasmon lies under 5 eV.", "At 633 nm, depending on the polarisation, it reflects 55% along a, 59% along b and 58% along c, a contrast of 4 points.", "The absorption of a small sphere of it in water has no strong, clear peak between 0.5 and 5 eV, but rises to 43 μm² per μm³ by 5 eV. The sphere's plasmon needs ε₁ near −3.5 and a small ε₂.", "From 2.75 eV to 4.88 eV, ε₁ is negative for one polarisation and positive for another, and that is the widest of several such stretches. But to count as hyperbolic it has to be larger in size than ε₂ in both, and no such range is 0.05 eV wide. Within that stretch it comes nearest at 3.64 eV, where ε is −1.1 + 17i along a, 2.8 + 15i along b and −4.6 + 21i along c.", "ε₁ only grazes zero at the plasmon of 23.37 eV, so a small change in ε₁ would remove that crossing. At energies just above the plasmon it stays under 0.02, and it turns negative again at 23.86 eV. Its widest positive stretch after that is from 23.95 eV to the spectrum's end, at 24.00 eV."]}, "run_times": {"this_property": ["r²SCAN single point with independent-particle optics (6 atoms, 770 k-points, 47 empty bands, k·p interpolation between 385 of the k-points): 27 s on 16 vCPUs (Intel Xeon)."]}}